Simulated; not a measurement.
{"formula": "Mn", "space_group": "I-43m", "property": "dilute substitutional solute", "of": {"solute": "Ru"}, "method": {"name": "r²SCAN supercell, relaxed in a fixed cell and corrected for its strain", "program": "dft", "known_error": "In pure non-magnetic metals, plain r²SCAN missed 22 measured heats of solution by 0.13 eV on average and up to 0.5, 32 changes of volume by 0.6 Å³ and up to 3.8, with transition metals' the worst, and 18 bindings with a vacancy by 0.07 eV and up to 0.2, and all three heats at saturation were 0.3 to 0.7 eV too high; no magnet was checked in this functional."}, "notes": ["Those differ slightly, which adds to the error of any difference between the runs, and can by itself fail a check.", "No site between the atoms was calculated. Each relaxation kept its starting symmetry, so a lower form with less would have been missed. Zero-point motion and the entropy of vibrations are left out.", "An element's sites are numbered in the order in which the structure lists them.", "The remaining notes are on the crystal's structure and ground state.", "A real form can lie above another if it is made at high pressure or temperature. DFT can also misrank two forms, as r²SCAN puts rutile above anatase, and hcp Co above bcc.", "r²SCAN can give a metal moments that are too large, or that the real one lacks, and can choose the wrong order.", "r²SCAN's large moments on Mn made several metals' volumes over 5% too large in our tests."], "caution": "The crystal's structure or ground state is in some doubt; see the notes after the results.", "structure": {"cell": {"a": 9.396}, "sites": [["Mn", "2a", 0, 0, 0], ["Mn", "8c", 0.1697, 0.1697, 0.1697], ["Mn", "24g", 0.0966, 0.0966, 0.7104], ["Mn", "24g", 0.1417, 0.1417, 0.4574]], "relaxed_in": "r²SCAN", "starting_structure": "a measured one from the Crystallography Open Database"}, "values": {"replaces": "Mn", "site": ["Mn", "24g", 0.0966, 0.0966, 0.7104], "heat_of_solution_from_its_element_eV": -0.93, "the_same_with_the_replaced_atom_put_in_its_reference_form_eV": -1.05, "heat_of_solution_at_saturation_eV": null, "change_of_volume_Å3_per_solute_atom": 0.6, "solute_moment_μB": 0.1}, "ground_state": {"method": "r²SCAN", "program": "dft", "energy_above_hull_meV_per_atom": 119, "magnetic_order": "ferrimagnetic"}, "notes_on_the_results": {"notes": ["One atom of Ru took the place of one of Mn in a ferrimagnetic supercell of 58 atoms that repeats every 9.4 Å, and the atoms were relaxed in the fixed cell. Each of four unlike sites was calculated.", "Its heat of solution on Mn3 is −1.05 eV, counted from hcp Ru (space group P6_3/mmc). It would be −0.66 eV on Mn2, −0.60 eV on Mn1 and −0.57 eV on Mn4. At saturation the heat on Mn3 is −0.45 eV, with a chemical potential, counted from the element at 0 K, of −0.60 eV for Ru, in equilibrium with solid Mn₃Ru from our own calculations. That heat depends on how stable solid Mn₃Ru really is, for which only a predicted structure was used. The heats in these notes put the replaced atom in its element's reference form, which by this method lies 119 meV per atom below the host. That lowers them by as much, or by more where a compound sets one. The heat at saturation isn't settled for this form of the host, and is only for information.", "Relaxing moves the nearest atoms: 10 Mn by between 0.12 Å inwards and 0.03 Å outwards. By the cell's stress and the host's bulk modulus, each atom of Ru would swell the crystal by 0.6 Å³, or 4% of a mean atom's volume. The Ru has a moment of 0.13 μB, along the host's. It changes the crystal's net moment by +4.42 μB.", "The remaining notes are on the crystal's structure and ground state.", "Its volume ends 17% larger than in the measured structure from which it began, which is beyond the usual error.", "Another structure of this formula, in space group Im-3m, lies 119 meV per atom below the crystal."]}, "run_times": {"this_property": ["Choice of a supercell: 2 s on 16 vCPUs (AMD EPYC).", "r²SCAN single point, 11 runs (spin-polarised): from 51 s (58 atoms, 3×3×3 k-mesh) to 8.5 min (58 atoms, 256 k-points) on 16 vCPUs, summing to 28 min.", "r²SCAN single point, 2 runs (58 atoms, 256 k-points, spin-polarised): 7.1 to 7.4 min each on 32 vCPUs (AMD EPYC).", "r²SCAN relaxation in a fixed cell, 8 runs (58 atoms, 3×3×3 k-mesh, spin-polarised): from 86 s (5 steps) to 3.8 min (6 steps) on 16 vCPUs (AMD EPYC), summing to 22 min.", "r²SCAN single point, 2 runs (58 atoms, 3×3×3 k-mesh, spin-polarised): 4.2 to 5.1 min each on 16 vCPUs (AMD EPYC).", "Together these used 23 vCPU-hours.", "Its runs, timed or not, include those on the perfect crystal, but not any shared ones behind its elements' energies and its competing phases."]}}